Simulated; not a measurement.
{"formula": "Bi2TeSe2", "space_group": "R-3m", "property": "point defect", "of": {"defect": "Pb on Bi's site"}, "method": {"name": "HSE06 supercell at one k-point, with the atoms held where r²SCAN+rVV10 left them after a search in PBEsol, and corrected for its size", "program": "VASP 6.6.1, with our DFT code for the band gap and the permittivities, and pydefect 0.10.1 for the correction", "known_error": "Only two deep acceptors' levels were checked, which were 0.06 and 0.13 eV deeper than measured."}, "notes": ["Charges from +1 to −1 were calculated, in a supercell of 50 atoms whose images lie 11.2 Å apart. There, at one mean-value k-point, away from Γ, VASP relaxed six defect structures with PBEsol, and then, with r²SCAN+rVV10, the best at each charge that the defect held. A relaxation stops, often at its first step in the second functional, once it is predicted to gain under 4 meV more in the first or 8 meV in the second, and that gain is counted. One that runs out of steps may have up to 50 meV left. The size correction (after Kumagai and Oba) uses a static permittivity of 16 to 104 by axis.", "Spin–orbit coupling is left out, and could move a level in the 6p shell of Pb by half an eV or more, though hardly one in its 6s shell.", "Only the nearest neighbours are listed, so longer bonds may be left out.", "A shallow level's depth isn't the hybrid's own, since the model takes its mass and permittivity from the study in r²SCAN.", "The remaining notes are on the crystal's structure and ground state.", "The ground state's two gaps alone don't show whether spin–orbit coupling has inverted the bands.", "Without spin–orbit coupling, the gap in r²SCAN+rVV10 of a compound of Pb, Bi or Po can be far wider than the real one, as it is in PbTe and Bi₂Te₃.", "With spin–orbit coupling a gap in r²SCAN+rVV10 is usually too narrow, unless the bands are inverted, so it needn't be nearer the real one than the gap without."], "caution": "The crystal's structure or ground state is in some doubt; see the notes after the results.", "structure": {"cell": {"a": 4.236, "c": 29.873}, "sites": [["Bi", "6c", 0, 0, 0.4043], ["Te", "3a", 0, 0, 0], ["Se", "6c", 0, 0, 0.2122]], "relaxed_in": "r²SCAN+rVV10", "starting_structure": "a calculated one from the Materials Project"}, "values": {"host_band_gap_eV": 1.19, "stable_charges": [0, -1], "transition_levels": [{"charges": "0/-1", "above_valence_band_eV": 0.0, "below_conduction_band_eV": 1.19, "kind": "shallow acceptor"}]}, "ground_state": {"method": "r²SCAN+rVV10", "program": "our DFT code", "energy_above_hull_meV_per_atom": 41, "magnetic_order": "none"}, "notes_on_the_results": {"notes": ["VASP then ran HSE06 on three of the defect's structures and on the perfect cell, with the atoms held. Those are the states that were stable in r²SCAN or might become so, and the hybrid hasn't tested any other charge. The valence-band top is the perfect cell's highest level, moved by r²SCAN's step from its k-point to the true top, and the gap of 1.2 eV is HSE06's by our DFT code. These values leave out spin–orbit coupling, which narrows the ground state's gap by 0.92 eV.", "As the Fermi level rises through the gap, the defect's charge goes from 0 to −1. (0/−1) is shallow: no deeper state of its hole was found, and a hydrogen-like model with a calculated band mass of 0.39 free-electron masses binds it by under 0.01 eV. No positive state was found to be stable in the gap (though the crossing (+1/−1) lies only 0.04 eV inside the valence band).", "Counting from the valence-band top, the study from r²SCAN+rVV10's energies, in the same gap, has (0/−1) shallow, under 0.01 eV from the valence-band top by a hydrogen-like model.", "At a charge of −1, it has 3 Se at 2.96 Å and 3 Te at 3.32 Å, where Bi had 3 Se at 2.87 Å and 3 Te at 3.24 Å.", "The remaining notes are on the crystal's structure and ground state.", "Another structure of this formula, one from the Materials Project in space group R3m, lies 40 meV per atom below the crystal."]}, "run_times": {"this_property": ["Our DFT code, r²SCAN single point, 2 runs (5 atoms): 6 s (81 k-points) and 6 s (338 k-points) on 4 vCPUs (Intel Xeon).", "Our DFT code, r²SCAN single point with band energies, 4 runs (5 atoms): from 5 s (121 k-points, bands at 4 k-points) to 8 s (81 k-points, bands at 59 k-points) on 4 vCPUs, summing to 26 s.", "Our DFT code, HSE06 single point with band energies (5 atoms, 100 k-points, bands at 7 k-points): 65 s on 16 vCPUs (AMD EPYC).", "Our DFT code, r²SCAN DFPT Γ-point phonons, permittivity and Born charges with their ground state (5 atoms, 200 k-points, 1,350-point k-mesh for the density and further k-points of its own for the field's response): 44 s on 16 vCPUs (AMD EPYC).", "pydefect, finite-size charge corrections, 8 runs: 2 to 3 s each on 4 vCPUs (AMD EPYC), summing to 22 s.", "Its runs, timed or not, include those on the perfect crystal, and the semilocal search for the defect's structures."]}}